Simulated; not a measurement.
{"formula": "ScPdPtCu", "space_group": "I-4m2", "property": "Bader charges", "method": {"name": "r²SCAN, with Bader's analysis of the density", "program": "our DFT code", "known_error": "In our tests on over 100 crystals, our DFT code's and VASP's mean charges of an element differed by 0.01 e in the median, and by about 0.3 e at most, in perchlorates, where our DFT code's match a calculation with all the electrons."}, "notes": ["A Bader charge is not an oxidation state: in a salt it's usually smaller, and in an alloy it also counts how the atoms share the space.", "Our own script averages the atoms' charges, and gives any maximum of the density on a bond between two like atoms of a non-metal or metalloid to those atoms.", "Electrons between the atoms, as in an electride, count as an atom's unless the density has a maximum there.", "The values leave out spin–orbit coupling."], "structure": {"cell": {"a": 4.068, "c": 7.354}, "sites": [["Sc", "2a", 0, 0, 0], ["Pd", "2c", 0, 0.5, 0.25], ["Pt", "2d", 0, 0.5, 0.75], ["Cu", "2b", 0, 0, 0.5]], "relaxed_in": "r²SCAN", "starting_structure": "a calculated one from the Alexandria database"}, "values": {"mean_charges_e": {"Sc": 1.67, "Pd": -0.58, "Pt": -1.12, "Cu": 0.03}, "mean_basin_volumes_Å3": {"Sc": 9.5, "Pd": 17.6, "Pt": 21.1, "Cu": 12.6}}, "ground_state": {"method": "r²SCAN", "program": "our DFT code", "energy_above_hull_meV_per_atom": 33, "magnetic_order": "none"}, "run_times": {"this_property": ["Our DFT code, r²SCAN single point with Bader charges (4 atoms, 3,456 k-points): 33 s on 4 vCPUs (AMD EPYC)."]}}